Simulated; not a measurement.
{"formula": "Ag2PdO2", "space_group": "Immm", "property": "relaxed structure and ground state", "method": {"name": "LDA", "program": "dft", "in_general": "The crystal is relaxed with density functional theory in a plane-wave PAW code, using LDA, the local density approximation, with spin. DFT starts from a learned potential's guess (PET-MAD or PET-OMat) where that lies near the starting structure, and from the starting structure too where the guess goes far. A few collinear magnetic orders are tried wherever a moment survives, and the relaxation keeps the starting symmetry unless such an order lowers it. All this is at 0 K, for perfectly ordered crystals, without zero-point energy, spin–orbit coupling, a Hubbard U or long-range dispersion forces.", "caveats": ["Its PAW files were made for PBE, and in tests two programs' LDA formation energies typically differed by 0.01 eV per atom, and by 0.02 in oxides."]}, "structure": {"cell": {"a": 2.941, "b": 4.445, "c": 9.749}, "sites": [["Ag", "4i", 0, 0, 0.3599], ["Pd", "2a", 0, 0, 0], ["O", "4j", 0.5, 0, 0.1418]], "relaxed_in": "LDA", "starting_structure": "a measured one from the Crystallography Open Database", "before_relaxation": {"space_group": "Immm", "cell": {"a": 3.008, "b": 4.555, "c": 9.898}, "sites": [["Ag", "4i", 0, 0, 0.3576], ["Pd", "2a", 0, 0, 0], ["O", "4j", 0.5, 0, 0.1373]]}}, "values": {"volume_Å3_per_atom": 12.75, "density_g_per_cm3": 9.23, "formation_energy_eV_per_atom": -0.335, "band_gap_eV": 0.0, "magnetic_order": "none"}, "measured": ["Measured at an unlisted temperature: a = 3.008 Å, b = 4.555 Å and c = 9.898 Å (Schreyer and Jansen, Solid State Sciences, 2001; COD 1509691). The relaxed volume is 6.0% smaller. In the measured cell, the relaxed fractional coordinates put every atom within 0.05 Å of its measured place."], "notes_on_the_results": {"notes": ["Relaxed Ag₂PdO₂: space group Immm, 5 atoms in the primitive cell, 12.75 Å³ per atom, 9.23 g/cm³", "Neighbours: Ag has 4 O (2 at 2.22 and 2 at 2.59 Å, the nearest two 179° apart), 3 Ag (1 at 2.73 and 2 at 2.94 Å) and 4 Pd at 2.99 Å. Pd has 4 O at 2.02 Å, 2 Pd at 2.94 Å and 8 Ag at 2.99 Å. O has 2 Pd at 2.02 Å (94° apart) and 4 Ag (2 at 2.22 and 2 at 2.59 Å).", "Formation energy: −0.335 eV per atom, from fcc Ag (space group Fm-3m), fcc Pd (space group Fm-3m) and O₂ molecules.", "Magnetism: no moments. No lower state came from starting with parallel spins.", "Band gap (LDA): none, as the valence and conduction bands overlap, by at least 0.08 eV. The density of states at the Fermi level, averaged over about 0.1 eV, is 0.05 per eV per atom."]}, "run_times": {"this_calculation": ["LDA single point, 4 runs (5 atoms): from 2 s (480 k-points, light settings) to 7 s (480 k-points, spin-polarised, light settings) on 4 vCPUs (AMD EPYC), summing to 17 s.", "LDA relaxation, 3 runs (5 atoms): from 12 s (648 k-points, 4 steps) to 22 s (1,536 k-points, 4 steps) on 4 vCPUs (AMD EPYC), summing to 54 s.", "LDA single point with band energies, 2 runs (5 atoms, 800 k-points): 4 s (bands at 12 k-points) and 11 s (bands at 588 k-points) on 4 vCPUs (AMD EPYC).", "LDA single point with band energies (5 atoms, 800 k-points, bands at 1,738 k-points): 6 s on 16 vCPUs (AMD EPYC).", "Together these used 7.3 vCPU-minutes."]}}